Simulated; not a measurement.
{"formula": "SrRhAtO6", "space_group": "P312", "property": "electric field gradients and quadrupole couplings", "method": {"name": "r²SCAN", "program": "dft", "known_error": "In our tests on 74 crystals, 83 quadrupole couplings of various elements lay typically 10% from the measured ones, and within 25% four times in five, though small ones can be far off."}, "notes": ["The gradients are for atoms at rest. Vzz is the tensor's principal value of largest size. A coupling is the size of eQVzz/h, for the isotope's tabulated quadrupole moment Q (Stone, IAEA, INDC(NDS)-0833, 2021).", "Spin–orbit coupling is left out, which can move the gradients at and beside At. In our tests it moved some heavy elements' by next to nothing, and Bi's in Bi₂Se₃ by over half.", "We haven't compared a gradient at At with measurement, so the known error doesn't cover it.", "The remaining notes are on the crystal's structure and ground state.", "Nearly all the compounds of At from which the hull is built are copies of like elements' compounds, so a missing competing phase is likelier than usual.", "Spin–orbit coupling, left out unless a result names it, is strong in At. In our r²SCAN tests it raised four astatides' formation energies by 0.2 eV per At atom, lowered KAtF₄'s by as much, and narrowed the astatides' gaps by up to 0.9 eV."], "caution": "The crystal's structure or ground state is in some doubt; see the notes after the results.", "values": {"sites": {"Sr": {"Vzz_1e21_V_per_m2": -5.25, "asymmetry": 0.0, "isotope": "87Sr", "quadrupole_coupling_size_MHz": 38.8, "highest_NQR_line_MHz": 6.46}, "Rh": {"Vzz_1e21_V_per_m2": 0.97, "asymmetry": 0.0}, "At": {"Vzz_1e21_V_per_m2": 17.3, "asymmetry": 0.0}, "O": {"Vzz_1e21_V_per_m2": -11.8, "asymmetry": 0.8, "Vzz_axis": "at 87° to its shortest bond (to Rh)", "isotope": "17O", "quadrupole_coupling_size_MHz": 7.32, "highest_NQR_line_MHz": 2.0}}}, "structure": {"cell": {"a": 5.357, "c": 5.374}, "sites": [["Sr", "1a", 0, 0, 0], ["Rh", "1d", "1/3", "2/3", 0.5], ["At", "1f", "2/3", "1/3", 0.5], ["O", "6l", 0.0114, 0.3722, 0.7054]], "relaxed_in": "r²SCAN", "starting_structure": "a guess, made by putting other elements into another crystal's structure, with its cell estimated from like compounds, by learned potentials and a fit to DFT's volumes"}, "ground_state": {"method": "r²SCAN", "program": "dft", "energy_above_hull_meV_per_atom": 16, "magnetic_order": "none"}, "notes_on_the_results": {"notes": ["By Löwdin's projections, O's p orbital along the axis of Vzz holds 1.85 electrons, and the two across it 1.54 each on average. These counts move charge from anions to cations, so they compare only between sites with like neighbours, and to about 0.03 electron. In our tests such counts followed large changes of a gradient, but not always those of about 10%.", "The remaining notes are on the crystal's structure and ground state.", "In our tests on compounds of Rh, Ir, Pd, Pt or Au with oxygen or a halogen, so narrow a gap in r²SCAN was typically 45 to 65% narrower than HSE06's, which may itself be too wide."]}, "run_times": {"this_property": ["r²SCAN single point with electric field gradients (9 atoms, 7×7×7 k-mesh): 15 s on 4 vCPUs (AMD EPYC).", "r²SCAN single point (9 atoms, 7×7×7 k-mesh): 17 s on 4 vCPUs (AMD EPYC).", "Together these used 2.1 vCPU-minutes."]}}